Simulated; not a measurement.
{"formula": "YNiSn2", "space_group": "Cmcm", "property": "plasma frequency and Fermi velocity", "method": {"name": "r²SCAN", "program": "The DFT code and BoltzTraP2 26.3.1", "known_error": "In our tests on 28 metals, its plasma frequencies missed the measured ones by 13% in the median and were mostly too high, most of all in the magnets Fe and FeSn, at 1.7 and 2.6 times the measured."}, "notes": ["BoltzTraP2 interpolated the bands from 513 irreducible k-points. The sums over the Fermi surface are at 300 K, without spin–orbit coupling. The plasma frequency is Drude's, unscreened. All electrons are taken to have one mean free path λ, which isn't calculated. Correlations that make electrons heavier are left out."], "caution": "The crystal's structure or ground state is in some doubt; see the notes after the results.", "structure": {"cell": {"a": 4.276, "b": 18.65, "c": 4.387}, "sites": [["Y", "4c", 0, 0.1101, 0.25], ["Ni", "4c", 0, 0.3234, 0.25], ["Sn", "4c", 0, 0.4537, 0.25], ["Sn", "4c", 0, 0.7483, 0.25]], "relaxed_in": "r²SCAN", "starting_structure": "a guess, made by putting other elements into a known structure and scaling its cell"}, "values": {"plasma_frequency_eV": 4.09, "rms_fermi_velocity_1e5_m_per_s": 5.91, "resistivity_times_mean_free_path_1e-16_ohm_m2": 18.8, "lowest_plasma_frequency_eV": 3.36, "highest_plasma_frequency_eV": 4.45, "resistivity_times_mean_free_path_along_best_axis_1e-16_ohm_m2": 16.0, "resistivity_times_mean_free_path_along_worst_axis_1e-16_ohm_m2": 25.8}, "ground_state": {"method": "r²SCAN", "program": "dft", "energy_above_hull_meV_per_atom": 60, "magnetic_order": "none"}, "notes_on_the_results": {"notes": ["The plasma frequency is 4.45 eV along c, 4.36 along a and 3.36 along b, with a root mean square of 4.09. On their own k-mesh, these sums have 0.40 states per eV and atom at the Fermi level.", "The resistivity times λ is 16.0 × 10⁻¹⁶ Ω m² along c, 17.1 along a and 25.8 along b, with a harmonic mean of 18.8.", "The remaining notes are on the crystal's structure and ground state.", "The crystal lies 60 meV per atom above another structure of this formula, one from the Materials Project in space group Pnma."]}, "run_times": {"this_property": ["r²SCAN single point with band energies (8 atoms, 270 k-points, bands at 85 k-points): 32 s on 4 vCPUs (Intel Xeon).", "r²SCAN single point with band energies, 4 runs (8 atoms, 270 k-points): from 8 s to 17 s (both of those: bands at 320 k-points) on 16 vCPUs, summing to 47 s.", "BoltzTraP2, band interpolation and Boltzmann transport, 3 runs (8 atoms, 4 bands): from 4 s (85 irreducible k-points) to 5 s (513 irreducible k-points) on 4 vCPUs (Intel Xeon), summing to 13 s.", "Together these used 16 vCPU-minutes."]}}